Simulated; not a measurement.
{"formula": "Zr3SiO8", "space_group": "I-42m", "property": "vacancy", "of": {"defect": "O vacancy", "site": ["O", "8i", 0.201, 0.201, 0.4161], "charge": 0}, "method": {"name": "r²SCAN supercell, relaxed in a fixed cell", "program": "dft", "known_error": "In 25 pure metals the vacancy's energy was 0.3 eV from the measured one on average and up to 1.1 eV off, and O's in twelve oxides 0.8 eV and up to 1.9; no alloy or metallic compound was checked, and of magnetic compounds only two oxides, whose O vacancies were 0.3 and 0.9 eV too high."}, "notes": ["It is in a supercell of 108 atoms that repeats every 10.5 Å.", "In the compound the chemical potential of O is at most its element's, and wherever it is lower, the vacancy costs less by as much.", "Only the neutral defect was calculated, though in a crystal with a gap a charged one may cost less.", "An element's sites are numbered in the order in which the structure lists them.", "The remaining notes are on the crystal's structure and ground state.", "The gap in r²SCAN is typically 20 to 30% too narrow, by our tests."], "values": {"formation_energy_with_its_atom_put_in_its_element_eV": 6.26, "the_same_with_no_atom_moved_eV": 6.52, "element_as": "O₂ molecules", "change_of_net_moment_muB": 0.0}, "structure": {"cell": {"a": 4.966, "c": 10.455}, "sites": [["Zr", "2a", 0, 0, 0], ["Zr", "4d", 0, 0.5, 0.25], ["Si", "2b", 0, 0, 0.5], ["O", "8i", 0.1893, 0.1893, 0.1613], ["O", "8i", 0.201, 0.201, 0.4161]], "relaxed_in": "r²SCAN", "starting_structure": "a calculated one from the Open Quantum Materials Database"}, "ground_state": {"method": "r²SCAN", "program": "dft", "energy_above_hull_meV_per_atom": 47, "magnetic_order": "none"}, "notes_on_the_results": {"notes": ["Of the sites that DFT relaxed, the cheapest is O2.", "Relaxing moves the nearest atom, Si, by 0.17 Å inwards.", "The crystal's gap in r²SCAN is 4.53 eV, and the vacancy leaves 2.0 electrons in it, about 1.9 eV above the valence band.", "A learned potential (PET-OMat) gave DFT its first guesses, and looked for other minima only at other sites. Also relaxed: O1, 0.06 eV higher (its largest move is O's 0.17 Å and its highest filled level lies about 2.6 eV above the valence band)."]}, "run_times": {"this_property": ["The learned potential PET-OMat, relaxations of a supercell with a vacancy (107 atoms, 2 defect positions): 88 s on 16 vCPUs (Intel Xeon).", "r²SCAN relaxation in a fixed cell, 2 runs (107 atoms, 4 k-points): 2.1 min (7 steps) and 3.2 min (8 steps) on 4 vCPUs (Intel Xeon).", "r²SCAN relaxation in a fixed cell (108 atoms, 4 k-points, 5 steps): 28 s on 16 vCPUs (AMD EPYC).", "r²SCAN single point, 10 runs: from 6 s (12 atoms, 36 k-points) to 3.6 min (107 atoms, 3×3×3 k-mesh) on 4 vCPUs, summing to 16 min.", "Together these used 1.9 vCPU-hours.", "Its runs, timed or not, include those on the perfect crystal, but not any shared ones behind its element's energy."]}}